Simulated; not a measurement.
{"formula": "Mg2PSe", "space_group": "Cmmm", "property": "Bader charges", "method": {"name": "r²SCAN, with Bader's analysis of the density", "program": "our DFT code", "known_error": "In our tests on over 100 crystals, our DFT code's and VASP's mean charges of an element differed by 0.01 e in the median, and by about 0.3 e at most, in perchlorates, where our DFT code's match a calculation with all the electrons."}, "notes": ["A Bader charge is not an oxidation state: in a salt it's usually smaller, and in an alloy it also counts how the atoms share the space.", "Our own script averages the atoms' charges, and gives any maximum of the density on a bond between two like atoms of a non-metal or metalloid to those atoms.", "The remaining notes are on the crystal's structure and ground state.", "The gap in r²SCAN is typically 20 to 30% too narrow, by our tests."], "structure": {"cell": {"a": 7.556, "b": 10.117, "c": 4.446}, "sites": [["Mg", "4e", 0.25, 0.25, 0], ["Mg", "4h", 0.2145, 0, 0.5], ["P", "4g", 0.3553, 0, 0], ["Se", "4j", 0, 0.2025, 0.5]], "relaxed_in": "r²SCAN", "starting_structure": "a calculated one from the Alexandria database"}, "values": {"mean_charges_e": {"Mg": 1.64, "P": -1.59, "Se": -1.7}, "mean_basin_volumes_Å3": {"Mg": 6.5, "P": 32.7, "Se": 39.2}}, "ground_state": {"method": "r²SCAN", "program": "our DFT code", "energy_above_hull_meV_per_atom": 108, "magnetic_order": "none"}, "run_times": {"this_property": ["Our DFT code, r²SCAN single point with Bader charges (8 atoms, 224 k-points): 16 s on 4 vCPUs (Intel Xeon)."]}}